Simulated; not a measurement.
{"formula": "Sc11Nb3O24", "space_group": "P1", "property": "point defect", "of": {"defect": "F on O's site", "site": ["O", "1a", 0.52, 0.7443, 0.285]}, "method": {"name": "r²SCAN supercell at one k-point, searched from several starting structures in PBEsol, relaxed in VASP, given its energies by single points in our DFT code, corrected for its size, and set against HSE06's band edges", "program": "VASP 6.6.1 for the supercells' structures, with our DFT code for their energies, our DFT code for the band edges and the permittivity, and pydefect 0.10.1 for the correction", "known_error": "Twenty donors' levels were 0.15 eV from measured ones on average, but the seven deeper than 0.1 eV were 0.4 off and the worst 1.4; formation energies were 0.5 eV off for Schottky and Frenkel pairs, nearly all in halides, and a like calculation of neutral oxygen vacancies was 0.8 eV off. All those tests but the oxygen vacancies' had VASP's energies for the supercells, and not our DFT code's. The cells weren't relaxed again in our DFT code, which would usually change the energies only slightly."}, "notes": ["Only the nearest neighbours are listed, so longer bonds may be left out. In such a compound of Nb, HSE06's gap may be too wide as well as too narrow, and the levels' depths err with it. The edges' error also passes into the formation energies of charged states, and of those with a shallow or localised carrier.", "The remaining notes are on the crystal's structure and ground state.", "In a wide-gap oxide of Ti, V, Nb, Ta, Mo or W, the gap in r²SCAN is typically 0 to 15% below the measured edge of absorption, by our tests."], "caution": "Some of these results are doubtful; see the notes after them.", "structure": {"cell": {"a": 7.866, "b": 7.887, "c": 7.921, "alpha": 71.33, "beta": 72.25, "gamma": 72.31}, "sites": [["Sc", "1a", 0, 0, 0], ["Sc", "1a", 0.02, 0.7955, 0.6767], ["Sc", "1a", 0.1776, 0.3567, 0.8835], ["Sc", "1a", 0.2123, 0.1602, 0.5556], ["Sc", "1a", 0.3159, 0.971, 0.2177], ["Sc", "1a", 0.4994, 0.4954, 0.4864], ["Sc", "1a", 0.5347, 0.2833, 0.176], ["Sc", "1a", 0.6789, 0.8613, 0.3817], ["Sc", "1a", 0.7099, 0.6495, 0.0634], ["Sc", "1a", 0.8231, 0.4649, 0.7112], ["Sc", "1a", 0.8914, 0.1789, 0.3511], ["Nb", "1a", 0.0995, 0.5815, 0.2858], ["Nb", "1a", 0.3928, 0.6759, 0.8419], ["Nb", "1a", 0.6062, 0.0791, 0.7762], ["O", "1a", 0.0194, 0.2416, 0.7842], ["O", "1a", 0.0208, 0.3498, 0.4033], ["O", "1a", 0.0982, 0.1642, 0.1095], ["O", "1a", 0.1123, 0.9897, 0.4583], ["O", "1a", 0.1904, 0.8041, 0.1544], ["O", "1a", 0.2032, 0.8935, 0.7818], ["O", "1a", 0.2502, 0.5063, 0.0333], ["O", "1a", 0.2794, 0.5882, 0.6887], ["O", "1a", 0.3298, 0.4332, 0.3643], ["O", "1a", 0.3787, 0.2137, 0.6912], ["O", "1a", 0.4371, 0.0641, 0.3713], ["O", "1a", 0.4749, 0.1511, 0.0073], ["O", "1a", 0.52, 0.7443, 0.285], ["O", "1a", 0.5157, 0.8382, 0.8952], ["O", "1a", 0.588, 0.6626, 0.6169], ["O", "1a", 0.6056, 0.4887, 0.9466], ["O", "1a", 0.6918, 0.3027, 0.6441], ["O", "1a", 0.6911, 0.4024, 0.2686], ["O", "1a", 0.742, 0.9841, 0.5552], ["O", "1a", 0.7774, 0.0793, 0.1919], ["O", "1a", 0.8303, 0.9384, 0.8685], ["O", "1a", 0.8809, 0.7072, 0.1903], ["O", "1a", 0.9333, 0.5636, 0.8676], ["O", "1a", 0.9698, 0.6586, 0.5079]], "relaxed_in": "r²SCAN", "starting_structure": "a calculated one from the Materials Project"}, "values": {"host_band_gap_eV": 4.8, "stable_charges": [1], "further_charges_may_be_stable": true, "transition_levels": [], "formation_energy_with_fermi_level_at_valence_band_top_eV": {"+1": -3.49}, "formation_energy_with_fermi_level_in_mid_gap_eV": -1.09, "growth_for_these_energies": {"favours_the_defect": "most", "chemical_potentials_from_elements_at_0_K_eV": {"F": -4.54, "O": -3.91}, "in_equilibrium_with": ["the phases into which the crystal would decompose, in its place", "solid Sc₂O₃ from the Materials Project", "solid ScNbO₄ from the Materials Project", "solid ScOF from the Materials Project", "solid ScNb₃O₆ from our own calculations"]}}, "ground_state": {"method": "r²SCAN", "program": "our DFT code", "energy_above_hull_meV_per_atom": 8, "magnetic_order": "none"}, "notes_on_the_results": {"notes": ["Charges from +1 to −1 were calculated, in a supercell of 114 atoms whose images lie 9.3 Å apart. There, at one mean-value k-point, away from Γ, VASP relaxed twelve defect structures with PBEsol, and then, with r²SCAN, the best at each charge that the defect held. A relaxation stops, often at its first step in the second functional, once it is predicted to gain under 4 meV more in the first or 8 meV in the second, and that gain is counted. One that runs out of steps may have up to 50 meV left. The size correction (after Kumagai and Oba) uses a static permittivity of 25 to 35 by axis. Of three sites it is on the one that is lowest at a charge of +1, by 0.02 and 0.25 eV in PBEsol. Its other charges were started only there, and on another site its levels may differ. Of the 24 sites that O has, only three were calculated.", "Aligned by the mean electrostatic potential, HSE06's valence-band top lies 0.67 eV below r²SCAN's, and its conduction-band bottom 0.46 eV above r²SCAN's, whose gap is 3.67 eV with the supercell's settings. Unless it is said below, a deep level stays put while those edges move, so its depth changes by that edge's shift.", "The formation energies and levels are from single points in our DFT code with r²SCAN, at the same k-point, on the structures that VASP relaxed: the perfect cell's and the defect's at charges of +1 and 0, and also as the trapped electron distorts it. The elements' energies are our DFT code's too, as the chemical potentials are. The structures, the spins, the orbitals that decide which states count and the relaxation that follows a capture are VASP's. So are r²SCAN's own gap and band edges above, and the energy by which the perfect crystal traps a carrier, which therefore compares only roughly with the energies here.", "It isn't known whether the defect can turn negative.", "At a charge of +1, it has 4 Sc at 2.12 to 2.40 Å, where O had 4 Sc at 2.06 to 2.18 Å. At a charge of 0 the defect has the localised electron. 77% of its orbital is on one Nb. The Nb's 7 bonds to O, of 1.95 to 2.85 Å, change by between −0.24 and +0.12 Å.", "These energies put the crystal 8 meV per atom above its competing phases of other formulas, which is within the functional's error, so it is taken as level with them, which narrows the chemical potentials' range or fixes them.", "The following capture's numbers are only for information, and aren't settled, since the energy of one of its two charges isn't. At a charge of 0 the defect can capture a hole from the valence-band top, which frees 4.08 eV. The atoms then move, by 2.1 amu^½ Å in mass-weighted distance, and give 0.80 eV to phonons, so the emission peaks at 3.28 eV. Of that relaxation, 0.27 eV is the correction for the cell's size, mostly for the ions' polarisation beyond it. The motion and its forces are only those within the cell. By the forces that set off that motion, the phonons' mean energy is 77 meV, and so the Huang–Rhys factor is 10. That makes the band 0.58 eV wide at half its height in the cold, and 0.61 eV at 300 K. The two states' parabolas cross 3.4 eV up, which is the classical barrier to capture without light. Any error in HSE06's gap passes into these energies.", "At a charge of −1 the extra electrons spread widely from each of the search's usual starting structures that settled in PBEsol, whose conduction band lies too low. A DX centre isn't ruled out.", "An electron traps itself beside it by 0.85 eV, and in the perfect crystal by 0.76 eV, both by VASP, so the defect hardly binds it, and the energy and levels at a charge of 0 aren't counted.", "These numbers aren't settled, and are only for information. With the Fermi level at the valence-band top, the formation energy came out at 0.59 eV at a charge of 0. A localised carrier's energy is from an orbital of the distorted cell without it, and moves with its band edge from r²SCAN to HSE06. Counted from the valence-band top, the runs put the level (+1/0) at 4.08 eV.", "F₂ and O₂ are taken as no richer than at 1000 K and 1 bar, and all else is at 0 K. With the Fermi level less than 3.49 eV above the valence-band top its energy is below zero, so it would form until it had pushed the Fermi level back."]}, "run_times": {"this_property": ["Our DFT code, r²SCAN single point (38 atoms, 3×3×3 k-mesh): 71 s on 4 vCPUs (AMD EPYC).", "Our DFT code, HSE06 single point with band energies (38 atoms, 12 k-points, bands at 3 k-points): 5.1 min on 16 vCPUs (Intel Xeon).", "Our DFT code, r²SCAN single point with band energies (38 atoms, 60 k-points, bands at 4 k-points): 29 s on 16 vCPUs (AMD EPYC).", "Our DFT code, r²SCAN DFPT Γ-point phonons, permittivity and Born charges with their ground state (38 atoms, 3×3×3 k-mesh, further k-points of its own for the field's response): 4.9 min on 16 vCPUs (AMD EPYC).", "pydefect, finite-size charge corrections, 20 runs: 2 to 5 s each on 4 vCPUs, summing to 54 s.", "Our DFT code, r²SCAN single point, 4 runs (114 atoms, 1 k-point): from 42 s (charged cell) to 2.4 min (spin-polarised) on 4 vCPUs (Intel Xeon), summing to 6.2 min.", "Our DFT code, r²SCAN single point with band energies (38 atoms, 60 k-points, bands at 13 k-points): 2.0 min on 4 vCPUs (Intel Xeon).", "Its runs, timed or not, include those on the perfect crystal, and any on an element, but not those behind its hull of competing phases."]}}